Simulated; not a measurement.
{"formula": "Fe2RuI8", "space_group": "C2/m", "property": "altermagnetism and spin splitting", "method": {"name": "r²SCAN+U+rVV10 (U = 2.5 eV on Fe)", "program": "dft", "known_error": "Its classing of a given order agreed with a second analysis for all 137 antiferromagnets in our tests, so it is as sure as the calculated order and structure."}, "notes": ["The values leave out spin–orbit coupling.", "The remaining notes are on the crystal's structure and ground state.", "The magnetic orders were compared without spin–orbit coupling, which is strong on Ru, and can change which is lowest.", "r²SCAN+U+rVV10 can choose the wrong magnetic order, or give one to a crystal that really has none."], "caution": "The crystal's structure or ground state is in some doubt; see the notes after the results.", "structure": {"cell": {"a": 14.138, "b": 8.467, "c": 6.591, "beta": 89.82}, "sites": [["Fe", "4i", 0.1606, 0, 0.3856], ["Ru", "2a", 0, 0, 0], ["I", "4i", 0.1632, 0, 0.7823], ["I", "4i", 0.3347, 0, 0.3006], ["I", "8j", 0.0727, 0.2377, 0.2314]], "relaxed_in": "r²SCAN+U+rVV10 (U = 2.5 eV on Fe)", "starting_structure": "a calculated one from the Alexandria database"}, "values": {"is_altermagnet": false, "largest_spin_moment_within_a_sphere_μB": 3.7}, "ground_state": {"method": "r²SCAN+U+rVV10", "program": "dft", "energy_above_hull_meV_per_atom": 101, "magnetic_order": "antiferromagnetic"}, "notes_on_the_results": {"notes": ["In the calculated order, spins are parallel out to 4.78 Å, and opposed in all of the Fe–Fe pairs at 5.16 Å and in none at 6.59 Å. The real crystal's pattern can be another.", "It isn't an altermagnet, since a translation takes one spin's atoms to the other's, which makes the two spins' bands the same at every k-point. None of the orders that were searched is one.", "The remaining notes are on the crystal's structure and ground state.", "The ground state's band edges weren't searched for again with spin–orbit coupling, so its gap with that may be too wide.", "The crystal has moments on Ru, which has no U, and in our tests on such compounds the gap in r²SCAN+U+rVV10 was typically a third of HSE06's."]}}